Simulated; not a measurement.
{"formula": "MgFeRh4Al2", "space_group": "P4/mmm", "property": "Bader charges", "method": {"name": "r²SCAN, with Bader's analysis of the density", "program": "our DFT code", "known_error": "In our tests on over 100 crystals, our DFT code's and VASP's mean charges of an element differed by 0.01 e in the median, and by about 0.3 e at most, in perchlorates, where our DFT code's match a calculation with all the electrons."}, "notes": ["Sites are numbered by element in the order of the structure's list, and are given only where an element's atoms differ by 0.05 e or more.", "A Bader charge is not an oxidation state: in a salt it's usually smaller, and in an alloy it also counts how the atoms share the space.", "Our own script averages the atoms' charges, and gives any maximum of the density on a bond between two like atoms of a non-metal or metalloid to those atoms.", "Electrons between the atoms, as in an electride, count as an atom's unless the density has a maximum there.", "The remaining notes are on the crystal's structure and ground state.", "r²SCAN can give a metal moments that are too large, or that the real one lacks, and can choose the wrong order."], "structure": {"cell": {"a": 4.24, "c": 6.012}, "sites": [["Mg", "1a", 0, 0, 0], ["Fe", "1d", 0.5, 0.5, 0.5], ["Rh", "4i", 0, 0.5, 0.2563], ["Al", "1b", 0, 0, 0.5], ["Al", "1c", 0.5, 0.5, 0]], "relaxed_in": "r²SCAN", "starting_structure": "a calculated one from the Open Quantum Materials Database"}, "values": {"mean_charges_e": {"Mg": 1.61, "Fe": 0.73, "Rh": -1.55, "Al": 1.92}, "charges_of_unlike_sites_e": {"Al1": 2.01, "Al2": 1.84}, "mean_basin_volumes_Å3": {"Mg": 4.7, "Fe": 10.0, "Rh": 20.4, "Al": 5.8}}, "ground_state": {"method": "r²SCAN", "program": "our DFT code", "energy_above_hull_meV_per_atom": 0, "magnetic_order": "ferromagnetic"}, "run_times": {"this_property": ["Our DFT code, r²SCAN single point with Bader charges (8 atoms, 810 k-points, spin-polarised): 63 s on 4 vCPUs (AMD EPYC)."]}}